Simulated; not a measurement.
{"title": "A matched pair for the selective deposition of Mo: MoCl₅, with BuSH as the inhibitor, on Cu(111) and on SiO₂", "precursor": "MoCl₅ [molybdenum pentachloride]", "inhibitor": "BuSH [butanethiol]", "co-reactant": "H₂ [hydrogen]", "series": ["Selective deposition: MoCl₅ [molybdenum pentachloride], after BuSH [butanethiol], on two surfaces. The first is each member in turn, and the second is amorphous SiO₂ with 4.1 OH per nm²", "Selective deposition: each precursor, after BuSH [butanethiol], on two surfaces. The first is bare Cu(111), and the second is amorphous SiO₂ with 4.1 OH per nm²", "Selective deposition: MoCl₅ [molybdenum pentachloride], after each inhibitor, on two surfaces. The first is bare Cu(111), and the second is amorphous SiO₂ with 4.1 OH per nm²"], "method": "Plane-wave PAW DFT, on periodic slabs. Learned potentials quenched any glass and proposed the poses and paths, and r²SCAN+rVV10 refined the lowest, so it gives the structures, bond lengths and charges. The other functionals' energies are single points on those structures, with hybrids only where the slab has a gap. A lower pose or path may exist, and only a few sorts of first reaction were searched. On a layer those were up to three sorts at what is left of the surface, and one attack on the inhibitor.", "known_errors": "Such calculations failed our test of whether they predict a measured selectivity. A kinetic rule, which we fixed beforehand, turned their energies into a call of growth on one surface, on the other, or with no selectivity. It was right for 22 of 50 published cases (44%), where always saying “no selectivity” is right for 25. Of the 25 selective cases it got 6 and had 3 backwards, and it called 9 of the other 25 selective. Where all the functionals agreed it was right for 19 of 38. On 24 further cases it got 11, as does that same guess. This tests the slabs, the energies and that rule together, and says nothing of any one energy's accuracy. The simpler comparisons of rates that are given here weren't tested themselves, and neither they nor the methods' agreement should be read as a forecast of whether or where a film grows. Each surface is one small, ideal patch, which is taken to stay as it is. A rate is that of the most reactive site that was found, however scarce, so a face with few such sites can seem as reactive as one with many. Steps, grain boundaries, dirt, later reactions, the precursor's decomposition in the gas and the growth of nuclei are left out, so a ratio of first steps' rates isn't a film's selectivity. This method's transition states missed our check against measurements: r²SCAN+rVV10 put 18 of 19, mostly of small molecules on silicon and metals, lower against the gas than experiments do, and was off by 0.38 eV on average (76% of their mean size, or 3.7 decades in a rate at 250 °C), and rev-vdW-DF2 by 0.30 eV (59%). A second check judged r²SCAN+rVV10's mean errors by pass marks that we fixed beforehand. Its measurements are mostly of small molecules, and its desorptions mostly of weakly bound ones, near 200 K. The 55 free-energy barriers to desorption from metals were 22% off, mostly too high, which passes, but is no better than guessing one value for all (rev-vdW-DF2 was 30% off, mostly too low, and misses). Without Au and Ag r²SCAN+rVV10's error is 32%, which would miss. The 31 on bare oxides and graphite were 18% off, which passes (rev-vdW-DF2 was 29% off, and misses). The 20 prefactors of desorption were 1.5 decades off, mostly too high, which only just passes, but is no better than guessing one value for all. The 16 free-energy barriers to a first reaction on metals were 26% off, mostly too low, which misses (rev-vdW-DF2 was 26% off, mostly too low, and misses). The 14 free-energy barriers to a layer's decomposition on metals were 51% off, mostly too high, which misses, and is no better than guessing one value for all (rev-vdW-DF2 was 50% off, and misses). The worst was four times too high, in a perfect layer that left its fragments no free site, and 3 more layers gave no value. The 10 chances that a precursor reacts at a collision were 4.2 decades off, too high in 8, which misses, and is no better than guessing one value for all (rev-vdW-DF2 was 4.0 decades off, too high in 8, and misses). About half of those references are our estimates from the dose that saturates a face, whereas the calculation is for its best site. The 12 chances that H₂ or CH₄ reacts at a collision with a metal were 1.6 decades off, too high in 12, which passes (rev-vdW-DF2 was 1.0 decades off, too high in 10, and passes). The 43 full layers' densities were 27% off, which misses. On metals the outcome was right for 42 of 43 molecules that react on heating, and 18 of 27 that leave whole, which misses. Another 5 of its slowest cases hadn't ended. No rate was checked for a precursor of Mo, Ru or Hf, on a native oxide, or for any precursor on a layer. The SiO₂ slab isn't in its lowest form. The values here count from the slab as it was prepared, unless they say otherwise.", "definitions": "Energies are electronic ones, in eV, with no zero-point term. A binding energy, a top and a reaction energy count from the surface and the molecule apart, and are negative where they lie lower. A reaction's top is its highest saddle, or what stands in for one, and its products may lie higher still. Its barrier is that top above the whole molecule's bound state, as it's given. No barrier was searched between that state and the gas or a path's start, so the desorption barrier is taken as the binding's size. A reaction's values are those of the site where its path was followed, and its product may lie lower at another. A table of the fastest reaction's rates takes each method's own fastest at each temperature. But on a layer each reaction's way in from the gas was followed too, and gives the top where it's the harder step. A layer's loss counts from the intact layer, with any co-reactant apart. It's that of one of the better-held molecules, so a weaker one may go sooner, and the last ones later. A method that has no value for it is given r²SCAN+rVV10's in the fates. Those and the uptakes are a freshly dosed layer's, before any co-reactant. A star marks what is bound to the surface, and ·H a molecule or ligand that has taken up a hydrogen.", "rates": {"about": "Rates are by transition-state theory, from each named method's energies on r²SCAN+rVV10's structures, with a value for each temperature. The spread is the range of the methods' logarithms. rev-vdW-DF2 and optB88-vdW are close kin, so their agreement shows little. Gases are ideal, with their translation, rigid rotation, symmetry number and spin. Calculated vibrations are r²SCAN+rVV10's harmonic ones, of the whole molecule and of the surface's light atoms that it engages. A small imaginary one counts as real, and any under 50 cm⁻¹ is raised to that. Vibrations from the clean face are r²SCAN+rVV10's harmonic ones for the same sort of state without the inhibitor, so they leave out any entropy that crowding takes. Estimated vibrations come from a rule of ours, which turns a gas's rigid motions into soft vibrations and is fitted to calculated ones, so their prefactors are only typical ones. On 919 calculated states, most of them outside that fit, it misses the free energy's thermal part by 12% on average (about 13-fold in a rate at 280 °C), and by far more with bulky ligands, so it's shifted to match a like calculated state where there is one. Every site is taken to cover 0.2 nm², to match the calculated one, to ignore its neighbours and to trap each molecule that strikes it while it's empty. Desorption follows from that by detailed balance. “At once” marks a constant over kT/h, about 10¹³ s⁻¹, where this theory fails and no spread is given. A reaction's rate is how fast an unreacted site is converted for good, if that were its only reaction. A product can fall back until its by-product leaves, or until a further step uses it up, which is assumed to take a second. Only the time that a site spends unreacted is counted, unless a reaction's note says otherwise, so a rate can exceed that step's. A layer's group that leaves as a molecule counts as lost only once it's in the gas. An H atom that splits off an arriving molecule on a metal is assumed not to return. The rate includes the wait for a molecule, so it can't exceed the collisions, and methods that all reach that limit may still differ on the barrier. Tunnelling, other conformers and a weakly bound molecule's free gliding are left out, so the spread isn't the whole error. These are single steps on an ideal face, and not rates of growth.", "celsius": [250, 400, 550], "pressures_Pa": {"precursor": 10, "inhibitor": 100, "co-reactant": 100}}, "surfaces": {"Cu(111)": {"is": "bare Cu(111)", "work_function_eV": {"r²SCAN+rVV10": 4.93}}, "SiO₂": {"is": "amorphous SiO₂ with 4.1 OH per nm²", "note": "This is one patch of 1.5 nm² of one glass, whose sites differ from each other and from other patches'. It has strained small rings, and hollows about 5 Å deep.", "slab's_band_edges_from_the_vacuum_eV": {"r²SCAN+rVV10": {"highest_filled": -8.15, "lowest_empty": -1.93}, "HSE06-D3(BJ)": {"highest_filled": -9.09, "lowest_empty": -1.75}}}}, "precursor_on_the_clean_surfaces": {"Cu(111)": {"cell": "0.88 nm², 64 atoms before the gas, 4×4 k-points and 510 eV", "whole_molecule": {"held_by": "3 bonds between its Mo and the face's Cu and 6 bonds between its Cl and the face's Cu", "shortest_distances_Å": {"its Mo to the face's Cu": 2.61, "its Cl to the face's Cu": 2.32}, "its_most_stretched_bond": "Mo–Cl, by 14%", "bader_charge_of_the_bound_molecule_e": -1.17, "binding_energy_eV": {"r²SCAN+rVV10": -3.84, "rev-vdW-DF2": -2.63, "optB88-vdW": -2.68, "spread": "1.21 eV (32%)"}, "vibrations": "calculated", "desorption": {"log10_prefactor_per_second_at_400_C": 17.2, "log10_rate_constant_per_second": {"r²SCAN+rVV10": [-18.5, -10.5, -5.5], "rev-vdW-DF2": [-6.9, -1.5, 1.9], "optB88-vdW": [-7.4, -1.9, 1.6], "spread": [11.6, 9.0, 7.4]}}}, "fastest_reaction_by_r²SCAN+rVV10_at_400_C": {"equation": "MoCl₅ → MoCl₄* + Cl*", "doubts": ["Some of these results are doubtful; see the notes after them."], "sort": "scission of its Mo–Cl bond", "lengths_at_its_top_Å": {"Mo–Cl, parting": 3.39}, "bader_charge_of_the_gas's_atoms_at_its_end_e": -1.53, "reaction_energy_eV": {"r²SCAN+rVV10": -4.16, "rev-vdW-DF2": -2.82, "optB88-vdW": -2.86, "spread": "1.34 eV (32%)"}, "vibrations": "calculated", "log10_prefactor_per_second_at_400_C": 12.7, "notes_on_the_results": {"doubts": ["By r²SCAN+rVV10 at 400 °C its product mostly falls back, so its rate rests on the assumed further step, and would be higher if that is quicker, as when its parts move apart on the metal or one of them desorbs."]}}}, "SiO₂": {"cell": "1.45 nm², 101 atoms before the gas, 1×1 k-points and 540 eV", "whole_molecule": {"held_by": "1 bond between its Mo and the face's O and 1 hydrogen bond between its Cl and the face's H", "shortest_distances_Å": {"its Mo to the face's O": 2.28, "its Cl to the face's H": 2.11}, "bader_charge_of_the_bound_molecule_e": -0.04, "binding_energy_eV": {"r²SCAN+rVV10": -1.08, "rev-vdW-DF2": -0.9, "optB88-vdW": -1.18, "HSE06-D3(BJ)": -1.15, "spread": "0.28 eV (26%)"}, "vibrations": "calculated", "desorption": {"log10_prefactor_per_second_at_400_C": 17.6, "log10_rate_constant_per_second": {"r²SCAN+rVV10": [8.3, 10.4, 11.7], "rev-vdW-DF2": [10.0, 11.7, 12.8], "optB88-vdW": [7.4, 9.7, 11.1], "HSE06-D3(BJ)": [7.6, 9.9, 11.3], "spread": [2.6, 2.0, 1.7]}}}, "fastest_reaction_by_r²SCAN+rVV10_at_400_C": {"equation": "O–H* + MoCl₅ → O–MoCl₄* + HCl", "doubts": ["Some of these results are doubtful; see the notes after them."], "sort": "exchange of its Cl with the face's O–H", "lengths_at_its_top_Å": {"O–H, parting": 1.83, "H–Cl, forming": 1.31, "Mo–O, forming": 1.96}, "reaction_energy_with_the_by_product_in_the_gas_eV": {"r²SCAN+rVV10": -0.2, "rev-vdW-DF2": -0.15, "optB88-vdW": -0.4, "HSE06-D3(BJ)": -0.35, "spread": "0.25 eV (125%)"}, "the_same_with_the_product_settled_to_a_lower_form_which_the_rates_do_not_use_eV": {"r²SCAN+rVV10": -0.67, "rev-vdW-DF2": -0.5, "optB88-vdW": -0.65, "HSE06-D3(BJ)": -0.72, "spread": "0.22 eV (33%)"}, "desorption_barrier_of_the_by_product_eV": {"r²SCAN+rVV10": 0.34, "rev-vdW-DF2": 0.31, "optB88-vdW": 0.4, "HSE06-D3(BJ)": 0.37, "spread": "0.09 eV (26%)"}, "vibrations": "calculated", "log10_prefactor_per_second_at_400_C": 13.3, "notes_on_the_results": {"doubts": ["Another proposed path, which might be lower, came to nothing in DFT."]}}, "other_reactions": [{"equation": "MoCl₅ → MoCl₄* + Cl*", "no_result": "DFT followed it, but its top, its product or its rate was unsound, so its values are left out. As calculated it wasn't clearly faster than those that are given, though it might be."}]}}, "inhibitor_on_the_clean_surfaces": {"Cu(111)": {"cell": "0.88 nm², 64 atoms before the gas, 4×4 k-points and 510 eV", "whole_molecule": {"held_by": "1 bond between its S and the face's Cu", "shortest_distances_Å": {"its S to the face's Cu": 2.34}, "bader_charge_of_the_bound_molecule_e": 0.05, "binding_energy_eV": {"r²SCAN+rVV10": -1.14, "rev-vdW-DF2": -0.9, "optB88-vdW": -1.0, "spread": "0.24 eV (21%)"}, "vibrations": "calculated", "desorption": {"log10_prefactor_per_second_at_400_C": 17.0, "log10_rate_constant_per_second": {"r²SCAN+rVV10": [7.0, 9.3, 10.7], "rev-vdW-DF2": [9.3, 11.1, 12.1], "optB88-vdW": [8.4, 10.4, 11.6], "spread": [2.3, 1.8, 1.4]}}}, "fastest_reaction_by_r²SCAN+rVV10_at_400_C": {"equation": "BuSH → SBu* + H*, by S–H scission", "doubts": ["Some of these results are doubtful; see the notes after them."], "sort": "scission of its S–H bond", "lengths_at_its_top_Å": {"S–H, parting": 1.67}, "bader_charge_of_the_gas's_atoms_at_its_end_e": -0.68, "vibrations": "calculated", "log10_prefactor_per_second_at_400_C": 13.2, "notes_on_the_results": {"doubts": ["By r²SCAN+rVV10 at 400 °C its H could return within a second, so its rate holds only if that H is carried off.", "Its reaction energy is that of a lower form of the product, to which no way was calculated."]}}, "other_reactions": [{"equation": "BuSH → SH* + C₄H₉*", "doubts": ["Some of these results are doubtful; see the notes after them."], "notes_on_the_results": {"doubts": ["At 400 °C its product mostly falls back.", "Its reaction energy is that of a lower form of the product, to which no way was calculated."]}}]}, "SiO₂": {"cell": "1.45 nm², 101 atoms before the gas, 1×1 k-points and 540 eV", "whole_molecule": {"held_by": "2 hydrogen bonds between its S and the face's H", "shortest_distances_Å": {"its S to the face's H": 2.17}, "bader_charge_of_the_bound_molecule_e": 0.09, "binding_energy_eV": {"r²SCAN+rVV10": -0.94, "rev-vdW-DF2": -0.9, "optB88-vdW": -1.14, "HSE06-D3(BJ)": -1.03, "ωB97M-V": -0.94, "spread": "0.24 eV (26%)"}, "vibrations": "calculated", "desorption": {"log10_prefactor_per_second_at_400_C": 17.2, "log10_rate_constant_per_second": {"r²SCAN+rVV10": [9.5, 11.2, 12.3], "rev-vdW-DF2": [9.9, 11.6, 12.6], "optB88-vdW": [7.5, 9.7, 11.1], "HSE06-D3(BJ)": [8.6, 10.6, 11.8], "ωB97M-V": [9.5, 11.3, 12.3], "spread": [2.4, 1.9, 1.5]}}}, "fastest_reaction_by_r²SCAN+rVV10_at_400_C": {"equation": "OH* + BuSH → SBu* + H₂O", "sort": "condensation of its S–H with the face's O–H group", "lengths_at_its_top_Å": {"S–H, parting": 1.68, "Si–O, parting": 1.74, "H–O, forming": 1.16, "Si–S, forming": 2.47}, "desorption_barrier_of_the_by_product_eV": {"r²SCAN+rVV10": 0.2, "rev-vdW-DF2": 0.06, "optB88-vdW": 0.13, "HSE06-D3(BJ)": 0.06, "ωB97M-V": 0.17, "spread": "0.14 eV (70%)"}, "vibrations": "calculated", "log10_prefactor_per_second_at_400_C": 11.9}, "other_reactions": [{"equation": "BuSH → SBu* + H*, by S–H scission, opening one of the face's Si–O bonds", "notes_on_the_results": {"doubts": ["At 400 °C its product mostly falls back.", "A path with a saddle 0.12 eV lower was passed over, for its poorer product or its other stages."]}}]}}, "inhibitor_layers": {"Cu(111)": {"form": "a layer of C₄H₉S from BuSH, held by S–Cu bonds (BuSH → C₄H₉S* + ½ H₂)", "molecules_in_the_cell": 9, "molecules_per_nm2": 6.1, "height_Å": 7.9, "bonds_to_the_face": {"S–Cu": {"for_each_molecule": 3.0, "mean_Å": 2.31}}, "share_of_the_face_hidden_from_above": 0.97, "widest_opening_from_above_Å": 0.4, "widest_opening_with_one_missing_Å": 2.2, "energy_of_adding_the_first_eV": {"r²SCAN+rVV10": -1.59, "rev-vdW-DF2": -1.2, "optB88-vdW": -1.23, "spread": "0.39 eV (25%)"}, "loss_by_heat": {"equation": "C₄H₉S* → C₄H₉* + S*", "doubts": ["Some of these results are doubtful; see the notes after them."], "reaction_energy_eV": {"r²SCAN+rVV10": 1.39, "rev-vdW-DF2": 1.29, "optB88-vdW": 1.25, "spread": "0.14 eV (10%)"}, "vibrations": "calculated and estimated", "log10_rate_of_crossing_its_top_per_molecule_per_second": {"r²SCAN+rVV10": [-1.6, 1.6, 3.7], "rev-vdW-DF2": [-0.5, 2.5, 4.4], "optB88-vdW": [-0.3, 2.7, 4.6], "spread": [1.3, 1.1, 0.9]}, "notes_on_the_results": {"doubts": ["By r²SCAN+rVV10 at 400 °C its product mostly falls back, so its rate of crossing is an upper limit on its decomposing by this path.", "In C₄H₉S* → C₄H₉* + S* nothing was followed to the gas. Its products lie where the path ended, which may be far above their lowest places. So the molecule may decompose nearly as fast as it crosses that top."]}}, "loss_by_H₂": {"equation": "C₄H₉S* + H₂ → BuSH + H*", "reaction_energy_with_the_by_product_in_the_gas_eV": {"r²SCAN+rVV10": 1.69, "rev-vdW-DF2": 1.47, "optB88-vdW": 1.7, "spread": "0.23 eV (14%)"}, "the_same_with_the_product_settled_to_a_lower_form_which_the_rates_do_not_use_eV": {"r²SCAN+rVV10": 1.4, "rev-vdW-DF2": 1.22, "optB88-vdW": 1.45, "spread": "0.23 eV (16%)"}, "vibrations": "calculated", "log10_rate_per_molecule_per_second": {"r²SCAN+rVV10": [-7.4, -4.4, -2.8], "rev-vdW-DF2": [-6.8, -4.4, -2.8], "optB88-vdW": [-7.6, -4.8, -3.1], "spread": [0.8, 0.4, 0.3]}, "notes_on_the_results": {"doubts": ["This is of H₂'s binding. No bound state of the whole molecule was found."]}}}, "SiO₂": {"form": "a layer of C₄H₉S from BuSH, held by S–Si bonds, in place of some of the face's OH (BuSH + OH* → C₄H₉S* + H₂O)", "molecules_in_the_cell": 5, "molecules_per_nm2": 3.4, "height_Å": 3.5, "bonds_to_the_face": {"S–Si": {"for_each_molecule": 1.0, "mean_Å": 2.11}}, "share_of_the_face_hidden_from_above": 0.94, "widest_opening_from_above_Å": 1.6, "widest_opening_with_one_missing_Å": 2.4, "face's_protons_left_in_the_cell": {"O–H": 1}, "energy_of_adding_the_first_eV": {"r²SCAN+rVV10": 0.24, "rev-vdW-DF2": 0.19, "optB88-vdW": 0.06, "HSE06-D3(BJ)": 0.06, "ωB97M-V": 0.2, "spread": "0.18 eV (75%)"}, "notes_on_the_results": {"doubts": ["By r²SCAN+rVV10 this form wouldn't be taken up in 100 s at 100 Pa and then stay for a second, between 100 and 300 °C, so the layer may not form.", "At 200 °C, with the inhibitor at 100 Pa and what it gives off at 0.1 Pa, this layer's free energy is about 1.7 eV a cell above that of the clean face, by r²SCAN+rVV10 and a lone molecule's thermal terms. So it would fill only with more of the inhibitor, or less of that gas."]}}}, "precursor_on_a_full_layer": {"Cu(111)": {"note": "These take the layer as given, though r²SCAN+rVV10 doesn't show it to stay at 400 or 550 °C.", "cell": "1.48 nm², with 234 atoms in the slab and its layer, 2×2 k-points and a cutoff of 510 eV", "doubts": ["Some of these results are doubtful; see the notes after them."], "not_searched": ["The products of scission of its Mo–Cl bond didn't keep their bonds as DFT relaxed them."], "whole_molecule": {"held_by": "the charge that it has traded with the surface, with no bond or hydrogen bond, going by distances", "shortest_distances_Å": {"its Cl to an inhibitor's H": 2.82}, "height_of_its_Mo_above_the_undisturbed_layer's_highest_heavy_atom_Å": 3.6, "bader_charge_of_the_bound_molecule_e": -0.56, "binding_energy_eV": {"r²SCAN+rVV10": -1.27, "rev-vdW-DF2": -1.06, "optB88-vdW": -1.26, "spread": "0.21 eV (17%)"}, "vibrations": "estimated", "desorption": {"log10_prefactor_per_second_at_400_C": 16.8, "log10_rate_constant_per_second": {"r²SCAN+rVV10": [6.0, 8.4, 9.9], "rev-vdW-DF2": [8.0, 10.0, 11.2], "optB88-vdW": [6.1, 8.5, 10.0], "spread": [2.0, 1.6, 1.3]}}}, "notes_on_the_results": {"doubts": ["The bound precursor is partly or wholly an ion, with no bond to the face or the layer. Such ions repel, so this binding holds only for about one to a cell, and doesn't show that they would fill the sites. No hybrid checked that transfer of charge, which semilocal functionals tend to overstate."]}}, "SiO₂": "It wasn't calculated, since this layer isn't shown to stay at any of these temperatures, by any of the methods."}, "precursor_on_a_layer_with_one_molecule_missing": {"Cu(111)": {"note": "These take the layer as given, though r²SCAN+rVV10 doesn't show it to stay at 400 or 550 °C.", "cell": "1.48 nm², with 220 atoms in the slab and its layer, 2×2 k-points and a cutoff of 510 eV", "doubts": ["Some of these results are doubtful; see the notes after them."], "whole_molecule": {"held_by": "the charge that it has traded with the surface, with no bond or hydrogen bond, going by distances", "shortest_distances_Å": {"its Cl to an inhibitor's H": 2.8}, "height_of_its_Mo_above_the_undisturbed_layer's_highest_heavy_atom_Å": 1.7, "bader_charge_of_the_bound_molecule_e": -0.71, "binding_energy_eV": {"r²SCAN+rVV10": -1.76, "rev-vdW-DF2": -1.38, "optB88-vdW": -1.65, "spread": "0.38 eV (22%)"}, "vibrations": "estimated", "desorption": {"log10_prefactor_per_second_at_400_C": 16.8, "log10_rate_constant_per_second": {"r²SCAN+rVV10": [1.3, 4.8, 6.9], "rev-vdW-DF2": [4.9, 7.6, 9.3], "optB88-vdW": [2.3, 5.6, 7.6], "spread": [3.6, 2.8, 2.4]}}}, "notes_on_the_results": {"doubts": ["The whole precursor binds more strongly once it has entered between the inhibitors, which is listed as a reaction.", "The bound precursor is partly or wholly an ion, with no bond to the face or the layer. Such ions repel, so this binding holds only for about one to a cell, and doesn't show that they would fill the sites. No hybrid checked that transfer of charge, which semilocal functionals tend to overstate."]}}, "SiO₂": "It wasn't calculated, since this layer isn't shown to stay at any of these temperatures, by any of the methods."}, "comparison": {"about": "These are calculated steps on ideal slabs, and no forecast of whether or where a film grows, even where the methods agree. A rule that we built on such steps called 22 of 50 published cases of selective deposition rightly (44%), where always saying “no selectivity” gets 25. What follows comes from the same states as the rates above. The precursor's uptake is how often an empty site gains it for at least a second. Where the bound molecule stays that long, every collision is assumed to count, less any that a calculated saddle before that state turns back. Otherwise it's the collisions times the chance of its likeliest reaction that leaves its central atom there. It has a range where a product can fall back or carry that atom off, or where the whole molecule, if it ignored its neighbours, would fill most sites but leaves within a second, as the further step that uses that state up takes a second or no time. Where r²SCAN+rVV10 has a by-product leave within that second, its calculated exit is the further step, and gives no range. By our own criterion the inhibitor stays where a lone molecule takes the layer's form within 100 s at 100 Pa, and then can't return to the gas within a second. A form that loses an H to a metal, or an acidic one to a bare metallic nitride's N or a metal's adsorbed O (whose hop to the metal is assumed), stays instead unless it's over 0.2 eV uphill in free energy, with that H adsorbed or gone as H₂ at 0.1 Pa, and always where we lack the H's energy. The layer is then taken to be complete, unless heat removes one of its molecules, or takes one over the top of a scission on a metal (other than a β hydrogen's), within a second, which may only thin it, and the precursor then has no rate. Nor has it where a form that wouldn't last crosses such a top, or loses one of two fragments other than H, sooner than it returns to the gas. Otherwise, where no form stays the surface is taken to be clean, though a few molecules may still break there, and where only another form does, whose layer wasn't calculated, the precursor has no rate. A layer is full by our own cut-off on what a further molecule gains, and a missing molecule's site is as it was before the inhibitor came. Further bonds, cross-links and reactions of a molecule's leftover ligands are left out, and only a few sorts of loss were searched. A form that has given off a by-product is assumed not to return, though on a hydroxylated oxide it might, by taking a neighbouring OH's proton.", "the_inhibitor's_fate": {"Cu(111)": {"r²SCAN+rVV10": ["stays", "may decompose", "thins or decomposes"], "rev-vdW-DF2": ["stays", "thins or decomposes", "thins or decomposes"], "optB88-vdW": ["stays", "thins or decomposes", "thins or decomposes"]}, "SiO₂": {"r²SCAN+rVV10": ["reacts too slowly to stay", "reacts too slowly to stay", "reacts too slowly to stay"], "rev-vdW-DF2": ["reacts too slowly to stay", "reacts too slowly to stay", "reacts too slowly to stay"], "optB88-vdW": ["reacts too slowly to stay", "reacts too slowly to stay", "reacts too slowly to stay"], "HSE06-D3(BJ)": ["reacts too slowly to stay", "reacts too slowly to stay", "reacts too slowly to stay"], "ωB97M-V": ["reacts too slowly to stay", "reacts too slowly to stay", "reacts too slowly to stay"]}}, "log10_of_the_precursor's_uptake_on_Cu(111)_over_that_on_SiO₂": {"without the inhibitor": {"r²SCAN+rVV10": [1.0, 1.8, 2.2], "rev-vdW-DF2": [2.0, 2.5, 1.9], "optB88-vdW": [0.0, 0.4, 0.3], "spread": [2.0, 2.1, 1.9]}}, "at_400_C": {"the inhibitor": "By r²SCAN+rVV10, on Cu(111) the inhibitor may decompose, and on SiO₂ it reacts too slowly to stay. On Cu(111) the layer's form lasts only if the H that it loses is carried off. On Cu(111) heat breaks up a better-held molecule of the layer in very roughly 10^-2 s (C₄H₉S* → C₄H₉* + S*, +1.4 eV), though its fragments lie so high, where its path ended, that they would nearly always rejoin. What that leaves can differ from the calculated gap.", "without the inhibitor": "By r²SCAN+rVV10, on Cu(111) the precursor binds by 3.8 eV and stays, and is assumed to be taken up at every collision, which is an upper limit, as any barrier on its way in is left out. On SiO₂ the precursor is taken up by reacting (O–H* + MoCl₅ → O–MoCl₄* + HCl), at about 10^2 s⁻¹. On SiO₂ that reaction may have an easier way than the one that is given, so the rate may be too low. Its calculated uptake is at least tenfold faster on Cu(111) by r²SCAN+rVV10 and rev-vdW-DF2, but within tenfold on the two by optB88-vdW. It's over 1 s⁻¹ on both by all 3 methods."}}, "run_times": {"about": "Measured hours of all the calculations that this pair draws on, most of which other records share. A card is a GPU.", "programs": ["dft", "dft", "PET-MAD-S 1.6.0", "simple-dftd3 1.7"], "r²SCAN+rVV10": {"core_hours": 1779.64}, "rev-vdW-DF2": {"core_hours": 205.72}, "optB88-vdW": {"core_hours": 224.96}, "HSE06-D3(BJ)": {"core_hours": 1.54, "card_hours": 0.15}, "ωB97M-V": {"core_hours": 0.53, "card_hours": 0.15}, "searches, and other runs": {"core_hours": 594.06, "card_hours": 0.23}}}